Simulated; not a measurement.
{"formula": "YbRe3O12", "space_group": "P6_3/m", "property": "band gap and magnetic moments under pressure", "method": {"name": "r²SCAN, from cells of slightly less and more volume with the shape and atoms relaxed, at 0 K", "program": "dft", "known_error": "In our tests of r²SCAN on nine mostly stiff crystals without moments, the gap's dE/d ln V was on average 1.0 eV from the measured one and its dE/dP 7 meV per GPa, though a soft crystal's error per GPa can be many times that, and those tests say nothing of a magnet's slopes."}, "notes": ["The slopes leave out spin–orbit coupling, which can change them.", "The remaining notes are on the crystal's structure and ground state.", "r²SCAN binds trivalent Yb too weakly, by about 0.6 eV for each Yb atom beyond its usual error, and divalent YbCl₂ by 0.4, in our tests against measurement. It also puts Yb's filled 4f levels too high, which narrows the gap of a compound of divalent Yb or closes it.", "Beside the open 4f shell of trivalent Ce, Eu or Yb, the gap in r²SCAN usually opens at the 4f levels, and was 4 to 8 times too narrow in our tests on five oxides.", "With spin–orbit coupling a gap in r²SCAN is usually too narrow, so it needn't be nearer the real one than the gap without.", "r²SCAN can choose the wrong magnetic order, or give one to a crystal that really has none."], "caution": "The crystal's structure or ground state is in some doubt; see the notes after the results.", "values": {"gap_slope_with_pressure_meV_per_GPa": null, "gap_slope_with_log_volume_eV": null, "least_direct_gap_slope_with_log_volume_eV": null, "log_moment_slope_with_log_volume": null, "hydrostatic_bulk_modulus_GPa": null}, "structure": {"cell": {"a": 9.995, "c": 6.041}, "sites": [["Yb", "2c", "1/3", "2/3", 0.25], ["Re", "6h", 0.3969, 0.0922, 0.25], ["O", "6h", 0.1073, 0.4008, 0.25], ["O", "6h", 0.2754, 0.165, 0.25], ["O", "12i", 0.1576, 0.6427, 0.5169]], "relaxed_in": "r²SCAN", "starting_structure": "a calculated one from the Materials Project"}, "ground_state": {"method": "r²SCAN", "program": "dft", "energy_above_hull_meV_per_atom": 0, "band_gap_eV": 0.92, "band_gap_with_spin_orbit_eV": 0.73, "magnetic_order": "ferromagnetic", "kind_of_order_is_decided_in_this_method": false}, "notes_on_the_results": {"notes": ["Under pressure the cell's shape doesn't follow smoothly, so the numbers that follow may be far off, and don't count as results. With 2% less and more volume (steps of 0.02 in ln V), and the shape and atoms relaxed, in the same magnetic order, the pressure changes by +0.57 and −0.50 GPa, which is a bulk modulus of 26.8 GPa. Each 1% of volume changes a by 0.46% and c by 0.08%. The r²SCAN gap changes by +36 meV when squeezed and by −61 meV when stretched. Those make no single slope, as the top of the valence bands moves to another k-point when squeezed. The squeezed side alone gives a dE/d ln V of −1.79 eV and the stretched side −3.06, and neither counts as a result. The least direct gap changes by +55 meV when squeezed and by −61 meV when stretched, so its dE/d ln V is −2.90 eV and its dE/dP is 108.4 meV per GPa. The integral of the spin density's size, which is 0.07 μB per atom, changes by 0.00% when squeezed and by +0.01% when stretched, so d ln m/d ln V is 0.00. The net moment doesn't change.", "The remaining notes are on the crystal's structure and ground state.", "The magnetic order is undecided, since the lowest states are too close to rank with confidence.", "A distortion to a lower symmetry shifts atoms by up to 0.02 Å, which is averaged out in the structure that is given.", "The ground state's band edges weren't searched for again with spin–orbit coupling, so its gap with that may be too wide."]}, "run_times": {"this_property": ["r²SCAN relaxation in a fixed cell, 8 runs (64 atoms, 40 k-points, spin-polarised): from 34 min (7 steps) to 50 min (8 steps) on 16 vCPUs, summing to 5.5 h.", "r²SCAN relaxation in a fixed cell (64 atoms, 40 k-points, spin-polarised, 7 steps): 89 min on 32 vCPUs (AMD EPYC).", "r²SCAN relaxation in a fixed cell, with its SCF unconverged (64 atoms, 40 k-points, spin-polarised): 18 min on 16 vCPUs (AMD EPYC).", "r²SCAN single point, 3 runs (32 atoms, 80 k-points, spin-polarised): 50 to 67 s each on 16 vCPUs (AMD EPYC), summing to 2.8 min.", "r²SCAN single point with band energies, 3 runs (32 atoms, 80 k-points, spin-polarised): from 77 s to 96 s (both of those: bands at 72 k-points) on 16 vCPUs (AMD EPYC), summing to 4.2 min.", "Together these used 142 vCPU-hours."]}}